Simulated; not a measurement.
{"formula": "Cu2HgSiTe3S", "space_group": "Cm", "property": "point defect", "of": {"defect": "Mg on Cu's site"}, "method": {"name": "r²SCAN+rVV10 supercell at one k-point, searched from several starting structures in PBEsol, corrected for its size, and set against HSE06's band edges", "program": "VASP 6.6.1, with our DFT code for the band edges and the permittivity, and pydefect 0.10.1 for the correction"}, "notes": ["Only the nearest neighbours are listed, so longer bonds may be left out.", "The remaining notes are on the crystal's structure and ground state.", "r²SCAN+rVV10 puts Cu's and Ag's filled d levels too high, so such a compound's gap is typically 0.6 to 1.1 eV too narrow, and can close."], "caution": "Some of these results are doubtful; see the notes after them.", "values": {"host_band_gap_eV": 0.79, "stable_charges": [1, 0], "transition_levels": [{"charges": "+1/0", "above_valence_band_eV": 0.78, "below_conduction_band_eV": 0.01, "kind": "shallow donor"}], "formation_energy_with_fermi_level_at_valence_band_top_eV": {"+1": 0.7, "0": 1.48}, "formation_energy_with_fermi_level_in_mid_gap_eV": 1.1, "growth_for_these_energies": {"favours_the_defect": "most", "chemical_potentials_from_elements_at_0_K_eV": {"Mg": -2.56, "Cu": -0.04}, "in_equilibrium_with": ["the phases into which the crystal would decompose, in its place", "solid Cu₄Si from our own calculations", "solid SiS₂ from the Materials Project", "solid Cu₅Si₂S₇ (structure by analogy)", "solid Mg₂SiS₄ from the Materials Project"]}}, "structure": {"cell": {"a": 8.411, "b": 8.466, "c": 7.002, "beta": 125.91}, "sites": [["Cu", "4b", 0, 0.2233, 0], ["Hg", "2a", 0.5018, 0, 0.4775], ["Si", "2a", 0.0093, 0, 0.455], ["Te", "2a", 0.6353, 0, 0.1895], ["Te", "4b", 0.1296, 0.2261, 0.7465], ["S", "2a", 0.0992, 0, 0.2227]], "relaxed_in": "r²SCAN+rVV10", "starting_structure": "a calculated one from the Open Quantum Materials Database"}, "ground_state": {"method": "r²SCAN+rVV10", "program": "our DFT code", "energy_above_hull_meV_per_atom": 45, "magnetic_order": "none"}, "notes_on_the_results": {"notes": ["Charges from +1 to −1 were calculated, in a supercell of 48 atoms whose images lie 11.0 Å apart. There, at one mean-value k-point, away from Γ, VASP relaxed ten defect structures with PBEsol, and then, with r²SCAN+rVV10, the best at each charge that the defect held. A relaxation stops, often at its first step in the second functional, once it is predicted to gain under 4 meV more in the first or 8 meV in the second, and that gain is counted. One that runs out of steps may have up to 50 meV left. The size correction (after Kumagai and Oba) uses a static permittivity of 12.1 to 16.6 by axis, from our DFT code's perturbation theory with r²SCAN. That functional gives this crystal a direct gap of only 0.38 eV, so the permittivity is a rough one, from a coarse k-mesh that avoids the points of high symmetry.", "Aligned by the mean electrostatic potential, HSE06's valence-band top lies 0.44 eV below r²SCAN+rVV10's, and its conduction-band bottom 0.13 eV above r²SCAN+rVV10's, whose gap is 0.22 eV with the supercell's settings. These values leave out spin–orbit coupling, which narrows the ground state's gap by 0.06 eV. Unless it is said below, a deep level stays put while those edges move, so its depth changes by that edge's shift.", "The level (+1/0) is shallow: no deeper state of its electron was found by a search that began in PBEsol, and a hydrogen-like model with a calculated band mass of 0.18 free-electron masses binds it by roughly 0.012 eV.", "At a charge of +1, it has 1 S at 2.43 Å and 3 Te at 2.73 to 2.77 Å, where Cu had 1 S at 2.27 Å and 3 Te at 2.56 to 2.60 Å.", "These energies put the crystal 45 meV per atom above its competing phases of other formulas, so it is taken as level with them, which narrows the chemical potentials' range or fixes them.", "At a charge of −1 the extra electrons spread widely from each of the search's usual starting structures that settled in PBEsol, whose conduction band lies too low. So four distorted starting structures were relaxed again at a k-point where that band lies 0.42 eV higher. The lowest structure that kept those electrons localised wasn't the best at that charge back at the usual k-point. A DX centre isn't ruled out."], "on_the_method": {"known_error": "Twenty donors' levels were 0.15 eV from measured ones on average, but the seven deeper than 0.1 eV were 0.4 off and the worst 1.4; formation energies were 0.5 eV off for Schottky and Frenkel pairs, nearly all in halides, and a like calculation of neutral oxygen vacancies was 0.8 eV off."}}, "run_times": {"this_property": ["Our DFT code, r²SCAN single point, 2 runs (8 atoms): 10 s (48 k-points) and 29 s (200 k-points) on 4 vCPUs (AMD EPYC).", "Our DFT code, r²SCAN single point with band energies (8 atoms, 120 k-points, bands at 172 k-points): 16 s on 16 vCPUs (AMD EPYC).", "Our DFT code, r²SCAN single point with band energies (8 atoms, 120 k-points, bands at 10 k-points): 18 s on 4 vCPUs (AMD EPYC).", "Our DFT code, HSE06 single point with band energies, 2 runs (8 atoms, 75 k-points): 2.0 min (bands at 2 k-points) and 2.6 min (bands at 5 k-points) on 16 vCPUs (AMD EPYC).", "Our DFT code, HSE06 single point (8 atoms, 75 k-points): 38 s on 16 vCPUs (AMD EPYC).", "Our DFT code, r²SCAN single point with band energies (8 atoms, 100 k-points, bands at 4 k-points): 21 s on 4 vCPUs (Intel Xeon Platinum 8488C).", "Our DFT code, r²SCAN DFPT permittivity and Born charges with their ground state (8 atoms, 45 k-points): 9.5 min on 4 vCPUs (Intel Xeon 6975P-C).", "Our DFT code, r²SCAN DFPT Γ-point phonons with their ground state (8 atoms, 45 k-points): 36 min on 4 vCPUs (AMD EPYC 9R45).", "pydefect, finite-size charge corrections, 10 runs: 2 to 4 s each on 4 vCPUs (AMD EPYC), summing to 29 s.", "Its runs, timed or not, include those on the perfect crystal, and any on an element, but not those behind its hull of competing phases."]}}